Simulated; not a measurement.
{"formula": "Hf2FeIr9", "space_group": "P4/mmm", "property": "relaxed structure and formation energy", "method": {"name": "r²SCAN", "program": "dft", "known_error": "On magnetic metals in our tests, it missed measured formation enthalpies by 0.08 eV per atom and volumes by 2% on average. Its competing phases and elements may have used any of our builds. Put on one zero, their energies agreed within 0.13 meV per atom in nine of ten, but about one magnetic run in fifty ended in another state."}, "notes": ["A learned potential took the relaxation's first steps, and DFT finished it. No distortion of lower symmetry was looked for, except any that an order of spins or orbitals brings, so the crystal may be unstable against one.", "The values with spin–orbit coupling rest on a further run, with no atom moved and the spins started along c. All the others leave it out.", "The hull is built from a list of measured and predicted phases of these elements, in the same method. Most of those were relaxed by a learned potential and then loosely by DFT, which in a few left the potential's cell as it was.", "In our tests the cohesive energies of 22 transition metals missed by 0.4 eV per atom on average, and a compound carries its elements' errors in proportion.", "The states at the Fermi level are averaged over about 0.1 eV.", "A label such as Ir1 counts that element's sites, in the structure's order.", "The formation energy is relative to hcp Hf, ferromagnetic bcc Fe and fcc Ir.", "Our list of phases has no other structure of this formula, so none was compared.", "r²SCAN puts the magnetic metals Cr, Fe and Co too low in energy beside many of their compounds, so one that has been made can seem unstable, most of all where that element is among its competing phases. In our tests, the formation energies of CoSb, Co₂P, Zr₂Co, HfCo₂, FeGe, FeSi and Cr₃Si lay about 0.1 to 0.2 eV per atom above measured ones, but those of Pt's alloys with Cr or Fe (CrPt₃, FePt, FePt₃ and Fe₃Pt) lay about as far below.", "r²SCAN can give a metal moments that are too large, or that the real one lacks, and can choose the wrong order."], "structure": {"cell": {"a": 3.904, "c": 11.677}, "sites": [["Hf", "2g", 0, 0, 0.3303], ["Fe", "1a", 0, 0, 0], ["Ir", "1c", 0.5, 0.5, 0], ["Ir", "2e", 0, 0.5, 0.5], ["Ir", "2h", 0.5, 0.5, 0.3303], ["Ir", "4i", 0, 0.5, 0.158]], "relaxed_in": "r²SCAN", "before_relaxation": {"source": "a calculated one from the Alexandria database", "space_group": "P4/mmm", "cell": {"a": 3.924, "c": 11.775}, "sites": [["Hf", "2g", 0, 0, 0.3307], ["Fe", "1a", 0, 0, 0], ["Ir", "1c", 0.5, 0.5, 0], ["Ir", "2e", 0, 0.5, 0.5], ["Ir", "2h", 0.5, 0.5, 0.3302], ["Ir", "4i", 0, 0.5, 0.1578]]}}, "values": {"formation_energy_eV_per_atom": -0.582, "energy_above_hull_meV_per_atom": 22, "cohesive_energy_eV_per_atom": 7.37, "band_gap_eV": 0.0, "states_at_fermi_level_per_eV_per_atom": 0.68, "unenhanced_sommerfeld_coefficient_mJ_per_K2_per_mol_of_atoms": 1.6, "density_g_per_cm3": 19.99, "volume_Å3_per_atom": 14.83, "magnetic_order": "ferromagnetic", "kind_of_order_is_decided_in_this_method": true, "net_moment_μB_per_formula_unit": 2.99, "formation_energy_with_spin_orbit_eV_per_atom": -0.579, "band_gap_with_spin_orbit_eV": 0.0, "states_at_fermi_level_with_spin_orbit_per_eV_per_atom": 0.74, "dimensions_of_bonding": 3, "is_polar": false, "nearest_neighbours_Å": {"Fe–Ir": 2.69, "Ir–Ir": 2.69, "Hf–Ir": 2.76}, "neighbours": {"Hf": "12 Ir (4 at 2.76, 4 at 2.78 and 4 at 2.80 Å) [cuboctahedron]", "Fe": "12 Ir (8 at 2.69 and 4 at 2.76 Å) [cuboctahedron]", "Ir1": "8 Ir at 2.69 Å and 4 Fe at 2.76 Å [cuboctahedron]", "Ir2": "8 Ir (4 at 2.76 and 4 at 2.78 Å) and 4 Hf at 2.78 Å [cuboctahedron]", "Ir3": "4 Hf at 2.76 Å and 8 Ir (4 at 2.78 and 4 at 2.80 Å) [cuboctahedron]", "Ir4": "2 Fe at 2.69 Å, 8 Ir (2 at 2.69, 4 at 2.76 and 2 at 2.80 Å) and 2 Hf at 2.80 Å [cuboctahedron]"}, "shortest_distances_of_other_pairs_Å": {"Hf–Fe": 3.86, "Hf–Hf": 3.9, "Fe–Fe": 3.9}, "lowest_mixture_of_other_formulas": [{"formula": "HfIr3", "space_group": "Pm-3m", "share_of_atoms": 0.667, "formation_energy_eV_per_atom": -0.848, "structure_is_from": "the Materials Project"}, {"formula": "FeIr7", "space_group": "Fm-3m", "share_of_atoms": 0.222, "formation_energy_eV_per_atom": -0.071, "structure_is_from": "Alexandria"}, {"formula": "FeIr", "space_group": "Pm-3m", "share_of_atoms": 0.111, "formation_energy_eV_per_atom": -0.2, "structure_is_by_analogy": true}], "energy_above_that_mixture_meV_per_atom": 22}, "run_times": {"relaxation_and_ground_state": ["The learned potential PET-OMat, first guess at the structure, which DFT may not use (12 atoms): 12 s on 4 vCPUs (AMD EPYC).", "r²SCAN single point, 6 runs (12 atoms): from 16 s (243 k-points, light settings) to 31 s (256 k-points, spin-polarised, light settings) on 4 vCPUs (Intel Xeon), summing to 2.6 min.", "r²SCAN single point, 9 runs (spin-polarised): from 16 s (24 atoms, 98 k-points, light settings) to 78 s (48 atoms, 64 k-points, light settings) on 16 vCPUs (Intel Xeon), summing to 5.5 min.", "r²SCAN relaxation (12 atoms, 200 k-points, spin-polarised, 5 steps): 27 s on 16 vCPUs (Intel Xeon).", "r²SCAN single point with band energies (12 atoms, 648 k-points, bands at 126 k-points, spin-polarised): 32 s on 16 vCPUs (Intel Xeon).", "r²SCAN single point with density of states (12 atoms, 128 k-points, 1,024-point k-mesh for the density of states, spin-polarised): 22 s on 16 vCPUs (Intel Xeon).", "r²SCAN+SOC single point with density of states (12 atoms, 128 k-points, 1,024-point k-mesh for the density of states): 66 s on 16 vCPUs (Intel Xeon).", "Together these used 2.3 vCPU-hours."]}}